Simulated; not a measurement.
{"formula": "Cs2MnV2O6Br2", "space_group": "Cmm2", "property": "electric field gradients and quadrupole couplings", "method": {"name": "r²SCAN+U (U = 1.7 eV on Mn and 1 eV on V)", "program": "dft", "known_error": "In our tests on 74 crystals, none a known magnet or with a U, 83 quadrupole couplings lay typically 10% from the measured ones, but small ones can be far off, and in four salts with nearly degenerate d orbitals Fe's Mössbauer splittings were mostly 1.6 to 3 times too large."}, "notes": ["The gradients are for atoms at rest. Vzz is the tensor's principal value of largest size. A coupling is the size of eQVzz/h, for the isotope's tabulated quadrupole moment Q (Stone, IAEA, INDC(NDS)-0833, 2021). A site's number counts its element's sites in the structure's order.", "The gradients are those of the magnetic state, whose order, uneven filling of the orbitals or slight distortion can give a site a gradient or an asymmetry that the structure's symmetry forbids. Where it makes a site's atoms differ, the largest is given. An NQR line leaves out the hyperfine field of that order, which would split it.", "The remaining notes are on the crystal's structure and ground state.", "In our tests on oxides of divalent Mn or Ni, the gap in r²SCAN with a U was mostly too narrow, by up to 1.8 eV.", "r²SCAN+U can choose the wrong magnetic order, or give one to a crystal that really has none."], "caution": "Some of these results are doubtful; see the notes after them.", "structure": {"cell": {"a": 5.671, "b": 17.862, "c": 5.724}, "sites": [["Cs", "4e", 0, 0.3656, 0], ["Mn", "2a", 0, 0, 0.467], ["V", "4e", 0, 0.1999, 0.4943], ["O", "4c", 0.25, 0.25, 0.3833], ["O", "4e", 0, 0.1117, 0.3972], ["O", "4e", 0, 0.2018, 0.7769], ["Br", "2a", 0, 0, 0.9275], ["Br", "2b", 0, 0.5, 0.4745]], "relaxed_in": "r²SCAN+U (U = 1.7 eV on Mn and 1 eV on V)", "starting_structure": "a calculated one from the Materials Project"}, "values": {"sites": {"Cs": {"Vzz_1e21_V_per_m2": 4.7, "asymmetry": 0.19, "isotope": "133Cs", "quadrupole_coupling_size_MHz": 0.39, "highest_NQR_line_MHz": 0.083}, "Mn": {"Vzz_1e21_V_per_m2": -8.84, "asymmetry": 0.24, "isotope": "55Mn", "quadrupole_coupling_size_MHz": 70.6, "highest_NQR_line_MHz": 20.9}, "V": {"Vzz_1e21_V_per_m2": 3.8, "asymmetry": 0.92, "isotope": "51V", "quadrupole_coupling_size_MHz": 4.78, "highest_NQR_line_MHz": 0.93}, "O1": {"Vzz_1e21_V_per_m2": 3.15, "asymmetry": 0.3, "isotope": "17O", "quadrupole_coupling_size_MHz": 1.95, "highest_NQR_line_MHz": 0.576}, "O2": {"Vzz_1e21_V_per_m2": -3.15, "asymmetry": 0.4, "isotope": "17O", "quadrupole_coupling_size_MHz": 1.95, "highest_NQR_line_MHz": 0.568}, "O3": {"Vzz_1e21_V_per_m2": -2.38, "asymmetry": 0.73, "isotope": "17O", "quadrupole_coupling_size_MHz": 1.48, "highest_NQR_line_MHz": 0.408}, "Br1": {"Vzz_1e21_V_per_m2": 17.6, "asymmetry": 0.21, "Vzz_axis": "along c (towards a neighbouring Mn)", "isotope": "79Br", "quadrupole_coupling_size_MHz": 131, "highest_NQR_line_MHz": 66.2}, "Br2": {"Vzz_1e21_V_per_m2": 16.3, "asymmetry": 0.08, "Vzz_axis": "along a (towards a neighbouring Mn)", "isotope": "79Br", "quadrupole_coupling_size_MHz": 122, "highest_NQR_line_MHz": 61.0}}}, "ground_state": {"method": "r²SCAN+U", "program": "dft", "energy_above_hull_meV_per_atom": 11, "magnetic_order": "antiferromagnetic"}, "notes_on_the_results": {"notes": ["By Löwdin's projections, Br1's p orbital along the axis of Vzz holds 1.80 electrons, and the two across it 1.86 each on average; Br2's p orbital along the axis of Vzz holds 1.81 electrons, and the two across it 1.86 each on average. These counts move charge from anions to cations, so they compare only between sites with like neighbours, and to about 0.03 electron. In our tests an imbalance of under 0.2 electron followed the gradient poorly.", "Where the asymmetry is near 1, Vzz's sign and axis say little."]}, "run_times": {"this_property": ["r²SCAN+U single point with electric field gradients (26 atoms, 96 k-points, spin-polarised): 39 s on 16 vCPUs (AMD EPYC).", "r²SCAN+U single point (26 atoms, 96 k-points, spin-polarised): 76 s on 16 vCPUs (AMD EPYC).", "Together these used 31 vCPU-minutes."]}}